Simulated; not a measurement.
{"formula": "AuSn", "space_group": "Pnma", "property": "Bader charges", "method": {"name": "r²SCAN, with Bader's analysis of the density", "program": "our DFT code", "known_error": "In our tests on over 100 crystals, our DFT code's and VASP's mean charges of an element differed by 0.01 e in the median, and by about 0.3 e at most, in perchlorates, where our DFT code's match a calculation with all the electrons."}, "notes": ["A Bader charge is not an oxidation state: in a salt it's usually smaller, and in an alloy it also counts how the atoms share the space.", "Our own script averages the atoms' charges, and gives any maximum of the density on a bond between two like atoms of a non-metal or metalloid to those atoms.", "Electrons between the atoms, as in an electride, count as an atom's unless the density has a maximum there.", "The values leave out spin–orbit coupling."], "structure": {"cell": {"a": 8.609, "b": 3.639, "c": 5.614}, "sites": [["Au", "4c", 0.0908, 0.25, 0.1654], ["Sn", "4c", 0.1516, 0.25, 0.6585]], "relaxed_in": "r²SCAN", "starting_structure": "a calculated one from the Alexandria database"}, "values": {"mean_charges_e": {"Au": -0.71, "Sn": 0.71}, "mean_basin_volumes_Å3": {"Au": 23.5, "Sn": 20.5}}, "ground_state": {"method": "r²SCAN", "program": "our DFT code", "energy_above_hull_meV_per_atom": 32, "magnetic_order": "none"}, "notes_on_the_results": {"notes": ["The remaining notes are on the crystal's structure and ground state.", "The crystal lies 32 meV per atom above another structure of this formula, a measured one (COD 1510301) in space group P6_3/mmc."]}, "run_times": {"this_property": ["Our DFT code, r²SCAN single point with Bader charges (8 atoms, 480 k-points): 26 s on 4 vCPUs (AMD EPYC)."]}}